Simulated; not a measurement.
{"series": "Core levels of the products of the adsorption of SiH3(NiPr2) on Si(100)", "what_changes": "how the surface is ended", "about": "These values are gathered from the members' own records, and the series may have further members that aren't given here. A pair of members is compared in the methods that have both. The methods disagree on it if two put it in opposite orders, each by more than any stated margin, and it's otherwise too close to tell if one is within that margin. Signs are counted likewise. A percentage is null where the mean size is within the margin. Agreement between methods doesn't show that they're right.", "quantities": [{"quantity": "Si 2p3/2 binding energy from the clean face's vacuum level, in eV", "methods_and_checks": ["Plane-wave PAW DFT in VASP 6.6.1, as the difference of total energies with and without a core hole, corrected on a surface for the hole's periodic images. Each functional takes the same structure, which r²SCAN+rVV10 in our DFT code relaxed, mostly from a learned potential's proposal. Each element's binding energies are tied to one measured line, so the functionals' agreement on their size shows little, and it's their changes between members that test them. The runs have a frozen core, and on our test molecules r²SCAN's 2p shifts of Al, Si, P and S were on average 6 to 7% larger than all-electron PySCF's, by up to 0.6 eV, and some metals' were off by as large a share or more. A small shift whose initial- and final-state parts nearly cancel can be off by a larger one. A member with unlike atoms of an element gives the sort that its note names. Unless the quantity names an element, that atom can be of another element from one member to the next, as the one that binds comes first. Outside metals each face has its own zero, its vacuum level, so a change of binding energy between faces includes that of their potentials, and spectra wouldn't show it as it stands. Members can differ in their site and coverage, and their own records have the known errors."], "members": [{"member": "bare Si(100), with buckled dimers (p(2×2))", "note": "2p3/2 of Si in C6H16NSi, bonded to 2 H and N, and to Si of the surface; its sort is unchecked against measurements", "r²SCAN": 106.08, "HSE06": 106.13, "PBEsol": 105.96}, {"member": "Si(100)-(2×1), with one F on each dimer atom", "note": "2p3/2 of Si in C6H16NSi, bonded to 2 H and N, and to F of the surface; its sort is unchecked against measurements", "r²SCAN": 107.1, "HSE06": 107.18, "PBEsol": 106.95}], "agreement": {"margin": 0.1, "all methods": {"on_each_member's_sign": {"agree": 2, "disagree": 0}, "on_each_pair's_order": {"agree": 1, "disagree": 0}}, "HSE06 against r²SCAN": {"on_each_member's_sign": {"agree": 2, "disagree": 0}, "on_each_pair's_order": {"agree": 1, "disagree": 0}, "mean_difference": 0.065, "mean_absolute_difference_as_percent_of_the_mean_size": 0.1, "mean_absolute_difference_in_changes_between_members_as_percent_of_their_mean_size": 2.9}, "PBEsol against r²SCAN": {"on_each_member's_sign": {"agree": 2, "disagree": 0}, "on_each_pair's_order": {"agree": 1, "disagree": 0}, "mean_difference": -0.135, "mean_absolute_difference_as_percent_of_the_mean_size": 0.1, "mean_absolute_difference_in_changes_between_members_as_percent_of_their_mean_size": 2.9}}}, {"quantity": "shift from free SiH3(NiPr2)'s Si bonded to 3 H and N, in eV", "methods_and_checks": ["Plane-wave PAW DFT in VASP 6.6.1, as the difference of total energies with and without a core hole, corrected on a surface for the hole's periodic images. Each functional takes the same structure, which r²SCAN+rVV10 in our DFT code relaxed, mostly from a learned potential's proposal. Each element's binding energies are tied to one measured line, so the functionals' agreement on their size shows little, and it's their changes between members that test them. The runs have a frozen core, and on our test molecules r²SCAN's 2p shifts of Al, Si, P and S were on average 6 to 7% larger than all-electron PySCF's, by up to 0.6 eV, and some metals' were off by as large a share or more. A small shift whose initial- and final-state parts nearly cancel can be off by a larger one. A member with unlike atoms of an element gives the sort that its note names. Unless the quantity names an element, that atom can be of another element from one member to the next, as the one that binds comes first. Outside metals each face has its own zero, its vacuum level, so a change of binding energy between faces includes that of their potentials, and spectra wouldn't show it as it stands. Members can differ in their site and coverage, and their own records have the known errors."], "members": [{"member": "bare Si(100), with buckled dimers (p(2×2))", "note": "2p3/2 of Si in C6H16NSi, bonded to 2 H and N, and to Si of the surface; counted from free SiH3(NiPr2)'s Si bonded to 3 H and N; its sort is unchecked against measurements", "r²SCAN": -0.33, "HSE06": -0.31, "PBEsol": -0.42}, {"member": "Si(100)-(2×1), with one F on each dimer atom", "note": "2p3/2 of Si in C6H16NSi, bonded to 2 H and N, and to F of the surface; counted from free SiH3(NiPr2)'s Si bonded to 3 H and N; its sort is unchecked against measurements", "r²SCAN": 0.69, "HSE06": 0.74, "PBEsol": 0.57}], "agreement": {"margin": 0.1, "all methods": {"on_each_member's_sign": {"agree": 2, "disagree": 0}, "on_each_pair's_order": {"agree": 1, "disagree": 0}}, "HSE06 against r²SCAN": {"on_each_member's_sign": {"agree": 2, "disagree": 0}, "on_each_pair's_order": {"agree": 1, "disagree": 0}, "mean_difference": 0.035, "mean_absolute_difference_as_percent_of_the_mean_size": 6.9, "mean_absolute_difference_in_changes_between_members_as_percent_of_their_mean_size": 2.9}, "PBEsol against r²SCAN": {"on_each_member's_sign": {"agree": 2, "disagree": 0}, "on_each_pair's_order": {"agree": 1, "disagree": 0}, "mean_difference": -0.105, "mean_absolute_difference_as_percent_of_the_mean_size": 20.6, "mean_absolute_difference_in_changes_between_members_as_percent_of_their_mean_size": 2.9}}}, {"quantity": "N 1s binding energy from the clean face's vacuum level, in eV", "methods_and_checks": ["Plane-wave PAW DFT in VASP 6.6.1, as the difference of total energies with and without a core hole, corrected on a surface for the hole's periodic images. Each functional takes the same structure, which r²SCAN+rVV10 in our DFT code relaxed, mostly from a learned potential's proposal. Each element's binding energies are tied to one measured line, so the functionals' agreement on their size shows little, and it's their changes between members that test them. The runs have a frozen core, and on our test molecules r²SCAN's 2p shifts of Al, Si, P and S were on average 6 to 7% larger than all-electron PySCF's, by up to 0.6 eV, and some metals' were off by as large a share or more. A small shift whose initial- and final-state parts nearly cancel can be off by a larger one. A member with unlike atoms of an element gives the sort that its note names. Unless the quantity names an element, that atom can be of another element from one member to the next, as the one that binds comes first. Outside metals each face has its own zero, its vacuum level, so a change of binding energy between faces includes that of their potentials, and spectra wouldn't show it as it stands. Members can differ in their site and coverage, and their own records have the known errors."], "members": [{"member": "bare Si(100), with buckled dimers (p(2×2))", "note": "1s of N in C6H16NSi, bonded to 2 C and Si, and to Si of the surface; its sort is unchecked against measurements", "r²SCAN": 405.01, "HSE06": 405.11, "PBEsol": 405.03}, {"member": "Si(100)-(2×1), with one F on each dimer atom", "note": "1s of N in C6H16NSi, bonded to 2 C and Si; its sort is unchecked against measurements", "r²SCAN": 403.77, "HSE06": 403.82, "PBEsol": 403.9}], "agreement": {"margin": 0.1, "all methods": {"on_each_member's_sign": {"agree": 2, "disagree": 0}, "on_each_pair's_order": {"agree": 1, "disagree": 0}}, "HSE06 against r²SCAN": {"on_each_member's_sign": {"agree": 2, "disagree": 0}, "on_each_pair's_order": {"agree": 1, "disagree": 0}, "mean_difference": 0.075, "mean_absolute_difference_as_percent_of_the_mean_size": 0.0, "mean_absolute_difference_in_changes_between_members_as_percent_of_their_mean_size": 4.0}, "PBEsol against r²SCAN": {"on_each_member's_sign": {"agree": 2, "disagree": 0}, "on_each_pair's_order": {"agree": 1, "disagree": 0}, "mean_difference": 0.075, "mean_absolute_difference_as_percent_of_the_mean_size": 0.0, "mean_absolute_difference_in_changes_between_members_as_percent_of_their_mean_size": 8.9}}}, {"quantity": "shift from free SiH3(NiPr2)'s N bonded to 2 C and Si, in eV", "methods_and_checks": ["Plane-wave PAW DFT in VASP 6.6.1, as the difference of total energies with and without a core hole, corrected on a surface for the hole's periodic images. Each functional takes the same structure, which r²SCAN+rVV10 in our DFT code relaxed, mostly from a learned potential's proposal. Each element's binding energies are tied to one measured line, so the functionals' agreement on their size shows little, and it's their changes between members that test them. The runs have a frozen core, and on our test molecules r²SCAN's 2p shifts of Al, Si, P and S were on average 6 to 7% larger than all-electron PySCF's, by up to 0.6 eV, and some metals' were off by as large a share or more. A small shift whose initial- and final-state parts nearly cancel can be off by a larger one. A member with unlike atoms of an element gives the sort that its note names. Unless the quantity names an element, that atom can be of another element from one member to the next, as the one that binds comes first. Outside metals each face has its own zero, its vacuum level, so a change of binding energy between faces includes that of their potentials, and spectra wouldn't show it as it stands. Members can differ in their site and coverage, and their own records have the known errors."], "members": [{"member": "bare Si(100), with buckled dimers (p(2×2))", "note": "1s of N in C6H16NSi, bonded to 2 C and Si, and to Si of the surface; counted from free SiH3(NiPr2)'s N bonded to 2 C and Si; its sort is unchecked against measurements", "r²SCAN": 1.38, "HSE06": 1.45, "PBEsol": 1.22}, {"member": "Si(100)-(2×1), with one F on each dimer atom", "note": "1s of N in C6H16NSi, bonded to 2 C and Si; counted from free SiH3(NiPr2)'s N bonded to 2 C and Si; its sort is unchecked against measurements", "HSE06": 0.16, "PBEsol": 0.1}]}, {"quantity": "C 1s binding energy from the clean face's vacuum level, in eV", "methods_and_checks": ["Plane-wave PAW DFT in VASP 6.6.1, as the difference of total energies with and without a core hole, corrected on a surface for the hole's periodic images. Each functional takes the same structure, which r²SCAN+rVV10 in our DFT code relaxed, mostly from a learned potential's proposal. Each element's binding energies are tied to one measured line, so the functionals' agreement on their size shows little, and it's their changes between members that test them. The runs have a frozen core, and on our test molecules r²SCAN's 2p shifts of Al, Si, P and S were on average 6 to 7% larger than all-electron PySCF's, by up to 0.6 eV, and some metals' were off by as large a share or more. A small shift whose initial- and final-state parts nearly cancel can be off by a larger one. A member with unlike atoms of an element gives the sort that its note names. Unless the quantity names an element, that atom can be of another element from one member to the next, as the one that binds comes first. Outside metals each face has its own zero, its vacuum level, so a change of binding energy between faces includes that of their potentials, and spectra wouldn't show it as it stands. Members can differ in their site and coverage, and their own records have the known errors."], "members": [{"member": "bare Si(100), with buckled dimers (p(2×2))", "note": "1s of C in C6H16NSi, bonded to H, 2 C and N; its sort is unchecked against measurements", "r²SCAN": 291.34, "HSE06": 291.41, "PBEsol": 291.28}, {"member": "Si(100)-(2×1), with one F on each dimer atom", "note": "1s of C in C6H16NSi, bonded to H, N and 2 C; its sort is unchecked against measurements", "r²SCAN": 291.31, "HSE06": 291.38, "PBEsol": 291.33}], "agreement": {"margin": 0.1, "all methods": {"on_each_member's_sign": {"agree": 2, "disagree": 0}, "on_each_pair's_order": {"agree": 0, "disagree": 0, "too_close_to_tell": 1}}, "HSE06 against r²SCAN": {"on_each_member's_sign": {"agree": 2, "disagree": 0}, "on_each_pair's_order": {"agree": 0, "disagree": 0, "too_close_to_tell": 1}, "mean_difference": 0.07, "mean_absolute_difference_as_percent_of_the_mean_size": 0.0, "mean_absolute_difference_in_changes_between_members_as_percent_of_their_mean_size": null}, "PBEsol against r²SCAN": {"on_each_member's_sign": {"agree": 2, "disagree": 0}, "on_each_pair's_order": {"agree": 0, "disagree": 0, "too_close_to_tell": 1}, "mean_difference": -0.02, "mean_absolute_difference_as_percent_of_the_mean_size": 0.0, "mean_absolute_difference_in_changes_between_members_as_percent_of_their_mean_size": null}}}, {"quantity": "shift from free SiH3(NiPr2)'s C bonded to H, N and 2 C, in eV", "methods_and_checks": ["Plane-wave PAW DFT in VASP 6.6.1, as the difference of total energies with and without a core hole, corrected on a surface for the hole's periodic images. Each functional takes the same structure, which r²SCAN+rVV10 in our DFT code relaxed, mostly from a learned potential's proposal. Each element's binding energies are tied to one measured line, so the functionals' agreement on their size shows little, and it's their changes between members that test them. The runs have a frozen core, and on our test molecules r²SCAN's 2p shifts of Al, Si, P and S were on average 6 to 7% larger than all-electron PySCF's, by up to 0.6 eV, and some metals' were off by as large a share or more. A small shift whose initial- and final-state parts nearly cancel can be off by a larger one. A member with unlike atoms of an element gives the sort that its note names. Unless the quantity names an element, that atom can be of another element from one member to the next, as the one that binds comes first. Outside metals each face has its own zero, its vacuum level, so a change of binding energy between faces includes that of their potentials, and spectra wouldn't show it as it stands. Members can differ in their site and coverage, and their own records have the known errors."], "members": [{"member": "bare Si(100), with buckled dimers (p(2×2))", "note": "1s of C in C6H16NSi, bonded to H, 2 C and N; counted from free SiH3(NiPr2)'s C bonded to H, N and 2 C; its sort is unchecked against measurements", "r²SCAN": -0.01, "HSE06": 0.0, "PBEsol": -0.15}, {"member": "Si(100)-(2×1), with one F on each dimer atom", "note": "1s of C in C6H16NSi, bonded to H, N and 2 C; counted from free SiH3(NiPr2)'s C bonded to H, N and 2 C; its sort is unchecked against measurements", "r²SCAN": -0.05, "HSE06": -0.03, "PBEsol": -0.09}], "agreement": {"margin": 0.1, "all methods": {"on_each_member's_sign": {"agree": 0, "disagree": 0, "too_close_to_tell": 2}, "on_each_pair's_order": {"agree": 0, "disagree": 0, "too_close_to_tell": 1}}, "HSE06 against r²SCAN": {"on_each_member's_sign": {"agree": 0, "disagree": 0, "too_close_to_tell": 2}, "on_each_pair's_order": {"agree": 0, "disagree": 0, "too_close_to_tell": 1}, "mean_difference": 0.015, "mean_absolute_difference_as_percent_of_the_mean_size": null, "mean_absolute_difference_in_changes_between_members_as_percent_of_their_mean_size": null}, "PBEsol against r²SCAN": {"on_each_member's_sign": {"agree": 0, "disagree": 0, "too_close_to_tell": 2}, "on_each_pair's_order": {"agree": 0, "disagree": 0, "too_close_to_tell": 1}, "mean_difference": -0.09, "mean_absolute_difference_as_percent_of_the_mean_size": null, "mean_absolute_difference_in_changes_between_members_as_percent_of_their_mean_size": null}}}, {"quantity": "shift from free SiH3(NiPr2)'s C bonded to 3 H and C, in eV", "methods_and_checks": ["Plane-wave PAW DFT in VASP 6.6.1, as the difference of total energies with and without a core hole, corrected on a surface for the hole's periodic images. Each functional takes the same structure, which r²SCAN+rVV10 in our DFT code relaxed, mostly from a learned potential's proposal. Each element's binding energies are tied to one measured line, so the functionals' agreement on their size shows little, and it's their changes between members that test them. The runs have a frozen core, and on our test molecules r²SCAN's 2p shifts of Al, Si, P and S were on average 6 to 7% larger than all-electron PySCF's, by up to 0.6 eV, and some metals' were off by as large a share or more. A small shift whose initial- and final-state parts nearly cancel can be off by a larger one. A member with unlike atoms of an element gives the sort that its note names. Unless the quantity names an element, that atom can be of another element from one member to the next, as the one that binds comes first. Outside metals each face has its own zero, its vacuum level, so a change of binding energy between faces includes that of their potentials, and spectra wouldn't show it as it stands. Members can differ in their site and coverage, and their own records have the known errors."], "members": [{"member": "bare Si(100), with buckled dimers (p(2×2))", "note": "1s of C in C6H16NSi, bonded to 3 H and C; counted from free SiH3(NiPr2)'s C bonded to 3 H and C; its sort is unchecked against measurements", "r²SCAN": 0.22, "HSE06": 0.2, "PBEsol": 0.08}, {"member": "Si(100)-(2×1), with one F on each dimer atom", "note": "1s of C in C6H16NSi, bonded to 3 H and C; counted from free SiH3(NiPr2)'s C bonded to 3 H and C; its sort is unchecked against measurements", "r²SCAN": -0.22, "HSE06": -0.18, "PBEsol": -0.25}], "agreement": {"margin": 0.1, "all methods": {"on_each_member's_sign": {"agree": 1, "disagree": 0, "too_close_to_tell": 1}, "on_each_pair's_order": {"agree": 1, "disagree": 0}}, "HSE06 against r²SCAN": {"on_each_member's_sign": {"agree": 2, "disagree": 0}, "on_each_pair's_order": {"agree": 1, "disagree": 0}, "mean_difference": 0.01, "mean_absolute_difference_as_percent_of_the_mean_size": 13.6, "mean_absolute_difference_in_changes_between_members_as_percent_of_their_mean_size": 13.6}, "PBEsol against r²SCAN": {"on_each_member's_sign": {"agree": 1, "disagree": 0, "too_close_to_tell": 1}, "on_each_pair's_order": {"agree": 1, "disagree": 0}, "mean_difference": -0.085, "mean_absolute_difference_as_percent_of_the_mean_size": 38.6, "mean_absolute_difference_in_changes_between_members_as_percent_of_their_mean_size": 25.0}}}, {"quantity": "shift from the substrate's own line, of a surface atom that the species has changed, in eV", "methods_and_checks": ["Plane-wave PAW DFT in VASP 6.6.1, as the difference of total energies with and without a core hole, corrected on a surface for the hole's periodic images. Each functional takes the same structure, which r²SCAN+rVV10 in our DFT code relaxed, mostly from a learned potential's proposal. Each element's binding energies are tied to one measured line, so the functionals' agreement on their size shows little, and it's their changes between members that test them. The runs have a frozen core, and on our test molecules r²SCAN's 2p shifts of Al, Si, P and S were on average 6 to 7% larger than all-electron PySCF's, by up to 0.6 eV, and some metals' were off by as large a share or more. A small shift whose initial- and final-state parts nearly cancel can be off by a larger one. A member with unlike atoms of an element gives the sort that its note names. Unless the quantity names an element, that atom can be of another element from one member to the next, as the one that binds comes first. Outside metals each face has its own zero, its vacuum level, so a change of binding energy between faces includes that of their potentials, and spectra wouldn't show it as it stands. Members can differ in their site and coverage, and their own records have the known errors."], "members": [{"member": "bare Si(100), with buckled dimers (p(2×2))", "note": "2p3/2 of surface Si bonded to 3 Si, and to N of the species; its sort is unchecked against measurements", "r²SCAN": 1.06, "HSE06": 1.12, "PBEsol": 0.97}, {"member": "Si(100)-(2×1), with one F on each dimer atom", "note": "2p3/2 of surface Si bonded to H and 3 Si; its own record has a doubt; its sort is unchecked against measurements. Its energy was slow to settle, probably as electrons drifted into a level that the hole pulls down, so every functional's value may include some or all of that transfer.", "HSE06": 0.15, "PBEsol": 0.08}]}]}